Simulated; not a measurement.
{"formula": "Sr3ZnPtO6", "space_group": "R-3c", "property": "point defect", "of": {"defect": "Pt on Zn's site"}, "method": {"name": "r²SCAN supercell at one k-point, searched from several starting structures in PBEsol, relaxed in VASP, given its energies by single points in our DFT code, corrected for its size, and set against HSE06's band edges", "program": "VASP 6.6.1 for the supercells' structures, with our DFT code for their energies, our DFT code for the band edges and the permittivity, and pydefect 0.10.1 for the correction", "known_error": "This sort of defect wasn't checked systematically, but donors' levels deeper than 0.1 eV were 0.4 eV from measured ones on average, and anion vacancies' 0.6 eV; formation energies were 0.5 eV off for Schottky and Frenkel pairs, nearly all in halides, and a like calculation of neutral oxygen vacancies was 0.8 eV off. All those tests but the oxygen vacancies' had VASP's energies for the supercells, and not our DFT code's. The cells weren't relaxed again in our DFT code, which would usually change the energies only slightly. A capture's relaxation and emission peak are more sensitive to that."}, "notes": ["Charges from +4 to −2 were calculated, in a supercell of 66 atoms whose images lie 9.6 Å apart. There, at one mean-value k-point, away from Γ, VASP relaxed 24 defect structures with PBEsol, and then, with r²SCAN, the best at each charge that the defect held. A relaxation stops, often at its first step in the second functional, once it is predicted to gain under 4 meV more in the first or 8 meV in the second, and that gain is counted. One that runs out of steps may have up to 50 meV left. The size correction (after Kumagai and Oba) uses a static permittivity of 12.9 to 13.5 by axis.", "Where Pt has a partly filled d or f shell, its levels are less sure, since r²SCAN misplaces such a shell.", "The remaining notes are on the crystal's structure and ground state.", "In our tests on compounds of Rh, Ir, Pd, Pt or Au with oxygen or a halogen, the gap in r²SCAN was typically 30 to 50% narrower than HSE06's, which may itself be too wide."], "caution": "Some of these results are doubtful; see the notes after them.", "values": {"host_band_gap_eV": 4.39, "stable_charges": [2, 1, 0, -1, -2], "transition_levels": [{"charges": "+2/+1", "above_valence_band_eV": 0.53, "below_conduction_band_eV": 3.86}, {"charges": "+1/0", "above_valence_band_eV": 0.88, "below_conduction_band_eV": 3.52}, {"charges": "0/-1", "above_valence_band_eV": 3.35, "below_conduction_band_eV": 1.05}, {"charges": "-1/-2", "above_valence_band_eV": 3.63, "below_conduction_band_eV": 0.77}], "formation_energy_with_fermi_level_at_valence_band_top_eV": {"+2": -1.09, "+1": -0.56, "0": 0.32, "-1": 3.66, "-2": 7.29}, "formation_energy_with_fermi_level_in_mid_gap_eV": 0.32, "growth_for_these_energies": {"favours_the_defect": "most", "chemical_potentials_from_elements_at_0_K_eV": {"Pt": -0.26, "Zn": -2.42}, "in_equilibrium_with": ["solid Sr₃Pt₂O₆ (structure by analogy)"]}, "opposite_growth": {"chemical_potentials_from_elements_at_0_K_eV": {"Pt": -1.26, "Zn": -2.21}, "in_equilibrium_with": ["O₂ gas at 1000 K and 1 bar", "solid Sr₄PtO₆ from the Materials Project", "solid SrZnO₂ from the Materials Project"], "adds_to_formation_energy_eV": 1.2}, "unpaired_electrons": {"+2": 0, "+1": 1, "0": 0, "-1": 1, "-2": 0}, "capture_of_a_carrier": {"charge_before": -1, "captures": "hole", "zero_phonon_line_eV": 3.35, "relaxation_energy_eV": 1.39, "mean_phonon_energy_meV": 52, "huang_rhys_factor": 26.8, "classical_barrier_to_nonradiative_capture_eV": 0.69, "emission_peak_if_radiative_eV": 1.95, "emission_width_at_300_K_eV": 0.72}}, "structure": {"cell": {"a": 9.602, "c": 11.245}, "sites": [["Sr", "18e", 0.3644, 0, 0.25], ["Zn", "6a", 0, 0, 0.25], ["Pt", "6b", 0, 0, 0], ["O", "36f", 0.0202, 0.1727, 0.3861]], "relaxed_in": "r²SCAN", "starting_structure": "a measured one from the Crystallography Open Database"}, "ground_state": {"method": "r²SCAN", "program": "our DFT code", "energy_above_hull_meV_per_atom": 0, "magnetic_order": "none"}, "notes_on_the_results": {"notes": ["Aligned by the mean electrostatic potential, HSE06's valence-band top lies 0.88 eV below r²SCAN's, and its conduction-band bottom 0.47 eV above r²SCAN's, whose gap is 3.04 eV with the supercell's settings. These values leave out spin–orbit coupling, which narrows the ground state's gap by 0.07 eV. Unless it is said below, a deep level stays put while those edges move, so its depth changes by that edge's shift.", "The formation energies and levels are from single points in our DFT code with r²SCAN, at the same k-point, on the structures that VASP relaxed: the perfect cell's and the defect's at charges of +2, +1, 0, −1 and −2. The elements' energies are our DFT code's too, as the chemical potentials are. The structures, the spins, the orbitals that decide which states count and the relaxation that follows a capture are VASP's. So are r²SCAN's own gap and band edges above, and the energy by which the perfect crystal traps a carrier, which therefore compares only roughly with the energies here.", "At a charge of +2, it has 6 O at 2.09 Å, where Zn had 6 O at 2.19 Å. At a charge of +1, with one unpaired electron and 30% of the atoms' spin on one Pt, it has 4 O at 2.03 Å, where Zn had 6 O at 2.19 Å (of which 2 O are now 2.91 Å away), and lies 0.6 Å off the site. At a charge of 0, it has 4 O at 2.06 Å, where Zn had 6 O at 2.19 Å (of which 2 O are now 3.03 Å away), and lies 0.8 Å off the site. At a charge of −1, with one unpaired electron and 57% of the atoms' spin on one Pt, it has 4 O at 2.04 to 2.08 Å, where Zn had 6 O at 2.19 Å (of which 2 O are now 3.04 to 3.09 Å away), and lies 0.8 Å off the site. At a charge of −2, it has 2 O at 2.04 Å, where Zn had 6 O at 2.19 Å (of which 4 O are now 2.69 to 3.20 Å away), and lies 1.0 Å off the site.", "At a charge of −1 the defect can capture a hole from the valence-band top, which frees 3.35 eV. The atoms then move, by 3.2 amu^½ Å in mass-weighted distance, and give 1.39 eV to phonons, so the emission peaks at 1.95 eV. Of that relaxation, 0.28 eV is the correction for the cell's size, mostly for the ions' polarisation beyond it. The motion and its forces are only those within the cell. By the forces that set off that motion, the phonons' mean energy is 52 meV, and so the Huang–Rhys factor is 27. That makes the band 0.63 eV wide at half its height in the cold, and 0.72 eV at 300 K. The two states' parabolas cross 0.69 eV up, which is the classical barrier to capture without light. Any error in HSE06's gap passes into these energies. Stiff modes rule the phonons' mean energy, so the Huang–Rhys factor is a lower bound. This isn't the light of a transition within Pt's own d or f shells, which wasn't calculated. The hole is taken from its band's edge, though by this method it first traps itself in this crystal, by 0.35 eV, which would lower the zero-phonon line by as much. In our tests in GaN, this method's emission peaks were 0.15 to 0.9 eV too low.", "O₂ is taken as no richer than at 1000 K and 1 bar, and all else is at 0 K. With the Fermi level less than 0.56 eV above the valence-band top, or less than 0.75 eV below the conduction-band bottom, its energy is below zero, so it would form until it had pushed the Fermi level back.", "The level (+2/+1) lies inside r²SCAN's own valence band, and would leave the gap if it moved with that edge to HSE06's. The level (+1/0) lies inside r²SCAN's own valence band, and would leave the gap if it moved with that edge to HSE06's. By this method, the last electron at a charge of −1 and −2 is bound hardly more deeply, if at all, than one that traps itself in the perfect crystal, which gains 1.25 eV with its self-interaction avoided. So it may belong or pass to the host, and those charges may not be stable. Each charge's spin was chosen at a k-point that splits degenerate levels, and in PBEsol unless another came close there, so a higher one may be the true one. Only the nearest neighbours are listed, so longer bonds may be left out. In such a compound of Pt, HSE06's gap may be too wide as well as too narrow, and the levels' depths err with it. The edges' error also passes into the formation energies of charged states, and of those with a shallow or localised carrier."]}, "run_times": {"this_property": ["Our DFT code, r²SCAN single point (22 atoms, 32 k-points): 11 s on 4 vCPUs (Intel Xeon).", "Our DFT code, HSE06 single point with band energies (22 atoms, 3×3×3 k-mesh, bands at 2 k-points): 35 s on 16 vCPUs (AMD EPYC).", "Our DFT code, r²SCAN single point with band energies (22 atoms, 80 k-points, bands at 4 k-points): 19 s on 4 vCPUs (Intel Xeon).", "Our DFT code, r²SCAN DFPT Γ-point phonons, permittivity and Born charges with their ground state (22 atoms, 32 k-points, further k-points of its own for the field's response): 57 s on 16 vCPUs (Intel Xeon).", "pydefect, finite-size charge corrections, 24 runs: 1 to 3 s each on 4 vCPUs (AMD EPYC), summing to 59 s.", "Our DFT code, r²SCAN single point, 6 runs (66 atoms, 1 k-point): from 38 s (charged cell) to 2.3 min (spin-polarised, charged cell) on 4 vCPUs (Intel Xeon), summing to 7.0 min.", "Its runs, timed or not, include those on the perfect crystal, and any on an element, but not those behind its hull of competing phases."]}}